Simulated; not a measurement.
{"formula": "BaAu2SiS4", "space_group": "I222", "property": "large polarons", "method": {"name": "r²SCAN+rVV10, by Fröhlich's model and Feynman's solution of it, from the band masses, the Born charges and the vibrations at Γ, with the response to a field in r²SCAN", "program": "dft", "known_error": "In our tests on six simple semiconductors and halides, the electrons' coupling lay within 20% of the value that follows from measurements in five (listed by Devreese, arXiv:cond-mat/0004497) and was half of it in CuCl (whose measured phonon we took from memory), and holes, edges of d or f bands and compounds of Pb, Bi or Po weren't tested."}, "notes": ["Spin–orbit coupling is left out. Where an edge is made of the levels of Au, other than s levels, it can change that carrier's mass severalfold, and the other values change with the mass.", "Masses are in electron masses, at the polar phonons' energy from each band edge, and α is the Fröhlich coupling. The model leaves out short-range forces, which can trap a carrier whatever its α.", "Here k is in the reciprocal vectors of the cell that is given.", "The remaining notes are on the crystal's structure and ground state.", "The gap in r²SCAN+rVV10 is typically 20 to 30% too narrow, by our tests."], "caution": "Some of these results are doubtful; see the notes after them.", "structure": {"cell": {"a": 6.27, "b": 7.654, "c": 7.998}, "sites": [["Ba", "2a", 0, 0, 0], ["Au", "4j", 0, 0.5, 0.1807], ["Si", "2c", 0, 0, 0.5], ["S", "8k", 0.1894, 0.1667, 0.6567]], "relaxed_in": "r²SCAN+rVV10", "starting_structure": "a calculated one, made by putting other elements into a structure from the Materials Project or the Crystallography Open Database and relaxing it with the learned potential PET-OMat"}, "values": {"electron_frohlich_coupling": null, "electron_polaron_binding_meV": null, "electron_polaron_mass_m_e": null, "hole_frohlich_coupling": null, "hole_polaron_binding_meV": null, "hole_polaron_mass_m_e": null, "mean_longitudinal_polar_phonon_meV": null}, "ground_state": {"method": "r²SCAN+rVV10", "program": "dft", "energy_above_hull_meV_per_atom": 29, "magnetic_order": "none"}, "notes_on_the_results": {"notes": ["A polar vibration is so soft that the coupling depends on small errors in the forces. The lowest polar one lies at 38 cm⁻¹, and its kinetic energy is 49% Ba, 36% Au and 14% S. Adding (2.5 meV)² to the square of each vibration's energy changes the coupling by more than our limit of 8%.", "ε∞ is 5.96 and ε₀ is 11.4, and 1/ε∞ − 1/ε₀, as a mean over directions, is 0.0799. The longitudinal polar modes that screen most lie between 6 and 64 meV. One mean stands for them only roughly. Of all this, only ε∞ counts as a value.", "Electrons, at Γ: the conductivity mass is 0.33, and α uses ⟨√m⟩² = 0.33. Summed over the polar modes, α is 1.46, and with a mean phonon of 16 meV the length √(ħ/2mω) is 26.8 Å. The polaron is bound by 24.1 meV, and its mass is 0.43. None of these numbers for the electrons counts as a value, since they rest on that soft vibration.", "Holes, at the zone-boundary point k = (0, 0, 1): the conductivity mass is 0.45, and α uses ⟨√m⟩² = 0.51. Summed over the polar modes, α is 1.81, and with a mean phonon of 16 meV the length √(ħ/2mω) is 21.5 Å. The polaron is bound by 29.8 meV, and its mass is 0.68. With the band's anisotropy, the coupling is taken to add to the polaron's mass as α = 2.14 would in a round band. By direction and band, the masses run from about 0.28 to 1.6 or more, so one mass stands for them only roughly. None of these numbers for the holes counts as a value, since they rest on that soft vibration.", "With so narrow a calculated gap, ε∞ and a light band's mass can be far off, and the polarons' values with them."]}, "run_times": {"this_property": ["r²SCAN+rVV10 finite-difference Γ-point phonons with their ground state (8 atoms, 96 k-points): 76 s on 16 vCPUs (Intel Xeon).", "r²SCAN DFPT permittivity and Born charges with their ground state (8 atoms, 96 k-points, further k-points of its own for the field's response): 19 s on 16 vCPUs (AMD EPYC).", "r²SCAN+rVV10 single point with band energies, 2 runs (8 atoms, 45 k-points, bands at 56 k-points): 24 s each on 4 vCPUs (Intel Xeon).", "Together these used 29 vCPU-minutes."]}}